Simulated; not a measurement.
{"what": "The passage of one W atom through monolayer 1H-TaS₂ with O in place of one S of the upper face.", "series": ["Metals through monolayer 1H-TaS₂ with O in place of one S of the upper face (the metal changes)", "W through openings in monolayer 1H-TaS₂ (the opening changes)", "W through sheets with O in place of one chalcogen of the upper face (the sheet changes)"], "method": "Plane-wave PAW DFT in our DFT code, with a smooth cutoff about 540 eV, Gaussian smearing of 0.1 eV, a dipole correction and a search for lower electronic states at each minimum and top. Structures, and every value that names no other method, are from rev-vdW-DF2 on a shifted 2×2 k-mesh, at its own lattice constant. The values of r²SCAN+rVV10, RPBE are single points at those structures, and not their own minima or saddles. RPBE has no dispersion. In our tests r²SCAN+rVV10 made cells of this sheet magnetic with no guest, which is probably false and makes that method's values noisy. Each value under energies includes the change that rev-vdW-DF2 gave on a shifted 4×4 k-mesh. The periodic cell is neutral, with one guest, and the sheet free-standing, with no substrate, metal film or field. Energies are static, with no zero-point or thermal terms, and with collinear spin and no spin–orbit coupling.", "search": "The learned potential PET-MAD-S 1.6 proposed the structures: it dropped the atom on up to ten spots of each face (or of one, where they're alike) and put it at 16 random places in the sheet, all within 2.5 Å of the defect's middle, and relaxed 14 ways through, of which 3 had their minima relaxed in DFT. The minima and tops given here were then relaxed in rev-vdW-DF2, with every atom free and the cell fixed, the tops by a climbing elastic band. The atom was also dropped into the widest channel in rev-vdW-DF2 itself. The path is the lowest over all those hops, which may be joined through copies by symmetry. Hops that looked far lower than the highest weren't climbed. No path was tried on which the atom stays behind in place of one of the sheet's, so a lower route may exist.", "lab_check": "The barriers are unchecked, as we found no measured one for a metal's passage through a known opening. Against related measurements, mostly on supported sheets or bulk crystals, r²SCAN+rVV10 missed two of our marks. Taking a top under the free atom's energy plus 0.3 eV as passable, it gave 4 of 5 reported outcomes (3 of them inferred with DFT's help), but not the only one that was blocked, Au at bilayer silica. For K on graphene it gave a binding 46% (0.46 eV) stronger, and a height just over 7% lower, than those on graphite, against marks of 25% and 7%. It met our marks on 6 bond lengths in graphene's holes (1.2% off on average; 4 are EXAFS fits of N-doped carbon powders) and on adatoms' sites and magnetism (5 of 6 right, but not Co's site).", "known_errors": "The search can miss a lower path or minimum. A second one, with other random starts and twice the effort, moved 5 of 58 random cases' barriers by over 0.1 eV: one down by 0.4 eV (53%), and four up by 8 to 14%. Another learned potential led DFT to a barrier over 0.1 eV lower in 2 of 27 (by 4 to 5%), and to such a deeper minimum in 1 of 28 (by 7% of its binding). Cells about twice as large moved 10 barriers by 0.05 eV on average (1.5% of their mean, but 45% of the smallest), and their binding energies by up to 7%, though the cases that depend most on the k-mesh weren't among them. In 4 cases VASP, on the same structures, differed by up to 0.02 eV in the barrier (at most 8%) and up to 0.13 eV in the binding energy (29% of that one).", "definitions": "A minimum counts if the guest has pulled none of the sheet's atoms from its place and lies within 3.3 Å of the defect's axis, or else only where no other was found. A landing is the lowest such one that an atom dropped from that side relaxed into, which can lie within the sheet, or at which the proposed paths stopped at over 2.1 Å from the middle on that side, if the way from there has the same top. A barrier is the path's top over that landing, so it leaves out the energy to get away again afterwards. The binding energy is the free atom's and the empty sheet's, less that of the deepest minimum that counts, which needn't lie on the path. A height is over the sheet's middle plane, as that lies about the atom. The solid metal is bcc W.", "empty_sheet": {"cell": "Ta16O1S31", "unstrained_lattice_constant_A": 3.325, "faces_are_alike": false, "widest_straight_channel_radius_to_the_nuclei_A": 1.86, "cell_moment_muB": {"rev-vdW-DF2": 0.0, "r²SCAN+rVV10": 0.16, "RPBE": 0.0}, "work_function_of_the_upper_face_eV": 6.12, "about": "This is the lowest form that was found from starts near the plain cut. One whose atoms have hopped to other sites could be lower.", "largest_move_as_the_opening_relaxed_A": 0.2}, "free_atom_moment_muB": {"rev-vdW-DF2": 6.0, "r²SCAN+rVV10": 6.0, "RPBE": 6.0}, "energies": {"barrier_from_above_eV": {"rev-vdW-DF2": 2.78, "r²SCAN+rVV10": 3.0, "RPBE": 2.76}, "barrier_from_below_eV": {"rev-vdW-DF2": 3.03, "r²SCAN+rVV10": 3.22, "RPBE": 2.99}, "binding_energy_eV": {"rev-vdW-DF2": 7.46, "r²SCAN+rVV10": 6.71, "RPBE": 6.27}, "top_over_the_free_atom_eV": {"rev-vdW-DF2": -4.44, "r²SCAN+rVV10": -3.49, "RPBE": -3.28}, "deepest_minimum_over_the_solid_metal_eV": {"rev-vdW-DF2": 1.28}, "top_over_the_solid_metal_eV": {"rev-vdW-DF2": 4.3}, "deepest_minimum_over_an_adatom_on_the_perfect_sheet_eV": {"rev-vdW-DF2": -1.2, "r²SCAN+rVV10": -1.39, "RPBE": -1.23}, "top_over_an_adatom_on_the_perfect_sheet_eV": {"rev-vdW-DF2": 1.83, "r²SCAN+rVV10": 1.83, "RPBE": 1.77}}, "rates": {"about": "log₁₀ of the passages a second of an atom at the upper landing, by Arrhenius's law with an assumed, and not calculated, attempt frequency of 10¹³ per second. It leaves out getting away on the far side, and the atom's leaving by easier ways.", "at_100_C": {"rev-vdW-DF2": -24.5, "r²SCAN+rVV10": -27.5, "RPBE": -24.3, "spread_in_decades": 3.2}, "at_400_C": {"rev-vdW-DF2": -7.8, "r²SCAN+rVV10": -9.5, "RPBE": -7.7, "spread_in_decades": 1.8}}, "landing_from_below": {"nearest_neighbours_A": {"S": [2.27, 2.27, 2.27], "Ta": [2.48]}, "guest_hirshfeld_moment_muB": 0.0, "guest_bader_charge_e": 0.91, "sheet_bonds_opened": ["S–Ta from 2.51 to 3.56 Å", "S–Ta from 2.50 to 3.75 Å", "S–Ta from 2.48 to 3.71 Å"], "largest_move_of_a_sheet_atom_A": 1.14, "cell_moment_muB": {"rev-vdW-DF2": 0.0, "r²SCAN+rVV10": 1.44, "RPBE": 0.0}, "work_function_of_the_upper_face_eV": 5.82}, "top_of_the_path": {"nearest_neighbours_A": {"O": [1.98], "S": [2.26, 2.48, 2.55], "Ta": [2.56, 2.67, 2.91, 3.0]}, "guest_hirshfeld_moment_muB": 0.0, "guest_bader_charge_e": 1.0, "sheet_bonds_opened": ["O–Ta from 2.07 to 4.03 Å", "S–Ta from 2.51 to 4.00 Å", "S–Ta from 2.47 to 3.02 Å", "S–Ta from 2.49 to 4.44 Å"], "sheet_bonds_made": ["S–Ta from 4.21 to 2.45 Å"], "largest_move_of_a_sheet_atom_A": 1.93, "cell_moment_muB": {"rev-vdW-DF2": 0.0, "r²SCAN+rVV10": 0.03, "RPBE": 0.0}, "work_function_of_the_upper_face_eV": 5.79, "energy_of_bending_the_sheet_alone_eV": 5.52}, "structures": {"about": "Cartesian positions in Å, from rev-vdW-DF2, of the guest and of 24 of the sheet's atoms about its way.", "cell": [[13.302, 0.0, 0.0], [-6.651, 11.52, 0.0], [0.0, 0.0, 17.0]], "empty": ["Ta -1.56 0.92 -0.04", "O 0.02 -0.03 0.97", "S 0.00 0.00 -1.77", "Ta -3.33 3.86 0.03", "S -1.64 2.83 1.54", "S -1.69 2.88 -1.56", "Ta -0.03 -1.82 -0.04", "S 1.62 -2.82 1.55", "S 1.64 -2.88 -1.55", "Ta 1.55 0.95 -0.03", "S 3.25 0.01 1.54", "S 3.32 0.02 -1.54", "Ta 0.03 3.80 -0.02", "S 1.65 2.83 1.56", "S 1.69 2.87 -1.58", "Ta 3.33 -1.94 -0.01", "Ta 5.00 0.95 0.03", "Ta 3.31 3.86 0.02", "S 4.96 2.87 1.59", "S -3.26 0.00 1.53", "S -3.33 0.02 -1.54", "Ta -3.29 -1.94 -0.02", "S -1.62 -2.84 1.56", "S -1.64 -2.90 -1.58"], "landing_from_below": ["W 1.68 0.94 -1.37", "Ta -1.67 0.92 -0.07", "O -0.25 -0.14 1.09", "S -0.25 -0.14 -1.89", "Ta -3.33 3.87 0.01", "S -1.62 2.81 1.55", "S -1.68 2.88 -1.59", "Ta -0.01 -1.91 -0.07", "S 1.63 -2.80 1.54", "S 1.66 -2.89 -1.59", "Ta 1.44 0.81 1.10", "S 3.52 -0.11 1.70", "S 3.63 -0.13 -1.80", "Ta -0.04 3.86 -0.03", "S 1.67 3.08 1.65", "S 1.69 3.18 -1.75", "Ta 3.33 -1.91 -0.03", "Ta 5.02 0.95 -0.01", "Ta 3.38 3.87 -0.01", "S 4.99 2.87 1.57", "S -3.28 0.00 1.53", "S -3.36 0.02 -1.61", "Ta -3.33 -1.90 -0.04", "S -1.65 -2.85 1.51", "S -1.68 -2.92 -1.59"], "top_of_the_path": ["W 0.67 1.04 -0.65", "Ta -1.93 0.99 -0.02", "O -0.25 0.00 0.77", "S -0.38 -0.21 -2.20", "Ta -3.36 3.84 0.10", "S -1.64 2.86 1.58", "S -1.77 2.90 -1.60", "Ta -0.09 -1.83 -0.21", "S 1.61 -2.66 1.36", "S 1.50 -3.00 -1.73", "Ta 3.21 1.08 -1.01", "S 3.50 -0.08 1.11", "S 3.26 -0.58 -2.53", "Ta -0.02 3.80 -0.06", "S 1.70 2.44 1.22", "S 1.75 2.96 -1.80", "Ta 3.28 -2.02 -0.38", "Ta 5.43 1.23 0.90", "Ta 3.26 4.03 0.18", "S 4.96 3.21 2.04", "S -3.28 -0.03 1.70", "S -3.57 0.01 -1.50", "Ta -3.37 -1.93 0.05", "S -1.61 -2.75 1.55", "S -1.80 -2.93 -1.58"]}, "run_times": ["relaxation with rev-vdW-DF2 in our DFT code (3 atoms): 9 s on 8 vCPUs (AMD EPYC).", "starting structures, relaxed by the learned potential PET-MAD-S 1.6 (48 atoms): 43 s on 4 vCPUs (AMD EPYC).", "rev-vdW-DF2 relaxations in our DFT code, with searches for lower electronic states, 20 runs (48 to 49 atoms): 152 to 841 s each on 16 vCPUs (AMD EPYC, Intel Xeon).", "a search for resting places and paths, by the learned potential PET-MAD-S 1.6 (49 atoms): 1,613 s on 8 vCPUs (AMD EPYC).", "rev-vdW-DF2 climbing elastic band in our DFT code, with a search for lower electronic states at its top, 5 runs (49 atoms): 672 to 1,754 s each on 16 vCPUs (AMD EPYC).", "single points in our DFT code, with searches for lower electronic states, by rev-vdW-DF2, r²SCAN+rVV10, RPBE, 5 runs (1 to 49 atoms): 64 to 3,139 s each on 16 vCPUs (AMD EPYC).", "single points in our DFT code, with searches for lower electronic states, by rev-vdW-DF2 (48 atoms): 323 s on 16 vCPUs (Intel Xeon).", "rev-vdW-DF2 relaxation of the solid metal in our DFT code (1 atoms): 15 s on 8 vCPUs (Intel Xeon)."]}